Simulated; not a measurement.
{"formula": "Sc2Mg5Al", "space_group": "Amm2", "property": "optical response and colour of a metal", "method": {"name": "r²SCAN", "program": "dft", "known_error": "In our tests on 21 metals, its reflectance near 633 nm missed the measured one by 4 percentage points in the median, but by 19 to 28 in copper, TiN and AuAl₂, and in an earlier test by 38 in VN."}, "notes": ["The spectrum is that of independent particles, without local fields or spin–orbit coupling. The free electrons' damping isn't calculated, but taken as 0.1 eV. The transitions between bands are smeared by 0.1 eV, and their lifetimes, which would smooth peaks and dips, are left out.", "A reflectance is a flat surface's at normal incidence, and the colour is that of its mirror reflection in daylight. They and ε are means over polarisations. The film is free-standing and has that mean ε, and the sunlight is AM1.5G. The sphere is far smaller than the wavelength, and a value for a range is a mean over photon energy.", "The lowest plasmon is taken as the first energy at which ε₁ rises through zero with an ε₂ under 2, or under 5 if that zero is sharp. The strongest peak of energy loss can lie far higher. Over 8 eV ε₁ often grazes zero, so the plasmon can be many eV wide, and another zero could have counted. Its energy hasn't been tested against measurement."], "structure": {"cell": {"a": 4.98, "b": 6.197, "c": 11.179}, "sites": [["Sc", "2a", 0, 0, 0], ["Sc", "2b", 0.5, 0, 0.3512], ["Mg", "2a", 0, 0, 0.5107], ["Mg", "4d", 0, 0.2497, 0.7572], ["Mg", "4e", 0.5, 0.2499, 0.5986], ["Al", "2b", 0.5, 0, 0.8505]], "relaxed_in": "r²SCAN", "starting_structure": "a calculated one from the Open Quantum Materials Database"}, "values": {"unscreened_plasma_energy_of_free_electrons_eV": 3.55, "least_unscreened_plasma_energy_over_polarisations_eV": 3.43, "polarisation_of_plasmon_and_onset": "none, as they are those of the mean ε", "lowest_plasmon_eV": 12.21, "interband_onset_eV": null, "reflectance_percent": {"450 nm": 53, "550 nm": 60, "633 nm": 63, "650 nm": 63}, "permittivity_at_633_nm": {"ε1": -9.0, "ε2": 19}, "interband_ε2": {"0.5 eV": 72, "0.75 eV": 48, "1 eV": 38, "1.25 eV": 32, "1.5 eV": 29, "2 eV": 18, "3 eV": 12, "5 eV": 5.7}, "plasmonic_quality_−ε1/ε2_at_633_nm": 0.47, "colour_CIELAB": {"L*": 82, "a*": 0, "b*": 6, "C*": 6}, "sunlight_absorbed_by_an_opaque_piece_percent": 37, "daylight_through_a_10_nm_film_percent": 27, "width_of_hyperbolic_range_eV": 0.0, "absorption_of_a_small_sphere_in_water_um2_per_um3": {"400 to 700 nm": 19, "700 to 1350 nm": 4.7}, "mean_interband_ε2_from_800_to_2500_nm": 41}, "ground_state": {"method": "r²SCAN", "program": "dft", "energy_above_hull_meV_per_atom": 49, "magnetic_order": "none"}, "notes_on_the_results": {"notes": ["The free electrons' plasma energy is 3.55 eV (3.5 along a, 3.7 along b and 3.4 along c). With the transitions between bands, the lowest plasmon lies at 12.21 eV, where the mean ε₁ rises through zero and ε₂, with the free electrons' part, is 0.11.", "The mean ε₂ of the transitions between bands is already over 1 at 0.3 eV, the lowest energy that is looked at, so no onset is given. A clear window, in which it stays under 1 just above the plasmon, is looked for only where the plasmon lies under 5 eV.", "At 633 nm, by axis, ε is −14 + 25i along a, −5.5 + 14i along b and −7.5 + 19i along c. Depending on the polarisation, it reflects 69% along a, 57% along b and 62% along c, a contrast of 12 points.", "The absorption of a small sphere of it in water has no strong, clear peak between 0.5 and 5 eV, but rises to 77 μm² per μm³ by 5 eV. The sphere's plasmon needs ε₁ near −3.5 and a small ε₂.", "From 0.90 eV to 0.97 eV, ε₁ is negative for one polarisation and positive for another. But to count as hyperbolic it has to be larger in size than ε₂ in both, and no such range is 0.05 eV wide. Within that stretch it comes nearest at 0.92 eV, where ε is 0.63 + 42i along a, −25 + 41i along b and −5.7 + 40i along c."]}, "run_times": {"this_property": ["r²SCAN single point with independent-particle optics (8 atoms, 360 k-points, 180-point k-mesh for the optics, 100 bands, k·p interpolation between the k-points): 67 s on 4 vCPUs (AMD EPYC)."]}}